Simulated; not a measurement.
{"formula": "Co5GaAl4", "space_group": "P4/mmm", "property": "electron–phonon coupling and superconductivity", "method": {"name": "An attempt at harmonic phonons and their coupling to the electrons by linear response in r²SCAN, without spin–orbit coupling, and then at the isotropic Eliashberg equations, with an assumed μ* of 0.13, the conventional value (arXiv:cond-mat/9604124), which we take at the phonons' root mean square energy", "program": "dft", "known_error": "In our tests on 39 superconductors it gave 0.3 to 5.5 times the measured transition temperature, and typically 1.3 times, on 20 its λ was typically 1.5 times the value inferred from experiment, and a few metals that hardly superconduct, or don't, got transitions of up to 12 K."}, "notes": ["With an eighth of the points on the mesh for the Fermi surface, λ comes out within 1%. The full mesh's density of states is within 3% of the converged one. The phonons' own mesh wasn't refined. At q = (0, 0, 0.5), q = (0.5, 0, 0.5) and q = (0.5, 0.5, 0.5) in the reciprocal axes of the cell that is given, where a distortion would double the primitive cell, the phonons are merely interpolated, so an instability there could be missed.", "The remaining notes are on the crystal's structure and ground state.", "r²SCAN can give a metal moments that are too large, or that the real one lacks, and can choose the wrong order."], "caution": "Some of these results are doubtful; see the notes after them.", "structure": {"cell": {"a": 2.854, "c": 14.05}, "sites": [["Co", "1a", 0, 0, 0], ["Co", "2g", 0, 0, 0.1997], ["Co", "2g", 0, 0, 0.3998], ["Ga", "1d", 0.5, 0.5, 0.5], ["Al", "2h", 0.5, 0.5, 0.0998], ["Al", "2h", 0.5, 0.5, 0.299]], "relaxed_in": "r²SCAN", "starting_structure": "a calculated one from the Open Quantum Materials Database"}, "values": {"electron_phonon_coupling_lambda": null, "superconducting_temperature_K": null}, "ground_state": {"method": "r²SCAN", "program": "dft", "energy_above_hull_meV_per_atom": 0, "magnetic_order": "antiferromagnetic"}, "notes_on_the_results": {"notes": ["No value is given. The ground state has moments, which a run in PBEsol didn't keep, and this calculation is of the crystal without them.", "The run's numbers follow all the same. They may be far off.", "The DFT code relaxed the crystal again in r²SCAN, where its volume is 1.3% smaller. Linear response gave its harmonic phonons and their coupling to the electrons, on a mesh that stands for a supercell 11 Å wide. The electrons' smearing of 0.4 eV, with which the phonons were calculated, can hide a weak charge-density wave. For the sums over the Fermi surface, the phonons and their coupling were interpolated onto a much denser mesh.", "Coupling: λ = 0.06, with 0.32 states per eV per atom at r²SCAN's Fermi level. The phonons that couple have a logarithmic mean of 24.8 meV and a root mean square of 30.2 meV, so λ⟨ω²⟩ = 56 meV². That product goes inversely as the mass of the atoms that move, so it weighs light atoms most, and compares the strength of scattering only between crystals of like masses. The highest phonon is 52.2 meV.", "Phonons under 27.9 meV give half of λ. By wavevector, the 31% of the zone that couples most strongly gives half. The three lowest of the 30 branches give 19%. By the atoms that move, Co gives 0.04, Ga gives 0.01 and Al gives 0.02.", "Transition: the isotropic Eliashberg equations give none down to 0.1 K with an assumed repulsion of μ* = 0.13, or even 0.10.", "The coupling makes the electrons 1 + λ = 1.06 times as heavy, and with that their heat capacity over the temperature is γ = 7.96 mJ/(mol K²) per formula unit. The bands alone give a plasma energy of E = 3.7 eV and a Fermi speed of v = 0.43 × 10⁶ m/s, in the mean over directions. With no isotropic transition, no gap, penetration depth or coherence length is given.", "The remaining notes are on the crystal's structure and ground state.", "In its magnetic order, a distortion strains the crystal by up to 1.5%, which is averaged out in the structure that is given."]}, "run_times": {"this_property": ["r²SCAN single point, 2 runs (10 atoms): 6 s (72 k-points) and 15 s (864 k-points) on 4 vCPUs (AMD EPYC).", "r²SCAN relaxation (10 atoms, 324 k-points, 6 steps): 22 s on 4 vCPUs (AMD EPYC).", "r²SCAN DFPT electron–phonon coupling with its ground state, Boltzmann resistivity and Eliashberg equations (10 atoms, 432 k-points, 16-point q-mesh, 8,192-point fine k- and q-mesh): 19 min on 60 vCPUs (Intel Xeon).", "Together these used 19 vCPU-hours."]}}